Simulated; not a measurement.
{"film": "borosilicate glass with four B to 15 Si", "gas": "Ar", "method": "Plane-wave PAW DFT in VASP 6.6.1, at Γ, in fixed periodic cells with one neutral molecule or atom of the gas. The learned potential PET-MAD-S 1.6, with D3, proposed the sites and paths, and chose the optimiser's steps. Any structure here was then relaxed on r²SCAN+rVV10's own forces, with a cutoff of 400 eV and VASP's standard PAW datasets for most non-metals. Those settings also gave the vibrations, and leave multiple bonds such as N₂'s about 1% too long. Energies are single points at those structures, with more accurate datasets and a cutoff of 600 eV, in r²SCAN+rVV10, rev-vdW-DF2, PBE0-D3(BJ) and r²SCAN. The last lacks long-range dispersion, and any of them may prefer another site or path than the first's. Spin is assumed to be absent. Energies have no zero-point or thermal term, unless they say so.", "cells": "The film is modelled by 5 periodic cells, with no surface, which were chosen from 12 for a low energy and a wide gap. Each was built from chosen groups, with no dangling bond, by Wooten, Winer and Weaire's bond switching on our own rough springs, at a chosen 2.12 g/cm³, so its chemistry is assumed, and a deposited film has more defects. The learned potential PET-MAD-S 1.6 then relaxed each, with or without a brief anneal, and kept whichever of 40 or more local disturbances lowered it, and r²SCAN+rVV10 relaxed it to zero stress. This case tried 5 of them, with their atoms relaxed again in VASP.", "check_against_measurements": "This case has no verdict of its own. r²SCAN+rVV10's medians, with zero-point energy, were compared with measurements by marks that were set beforehand. For He, Ne, H₂, O₂, Ar and N₂ in plain, melt-quenched amorphous SiO₂ they're 0.07 eV from silica glass's heats of solution on average, and five bind too strongly. That passes the mark of 0.1 eV, but is 64% of their mean size, so it shows little more than that they're small. SiO₂ of ordinary density that was built by bond switching does the same.", "known_errors": "These are in r²SCAN+rVV10, with percentages of the values' mean size. A case's cells scatter by 0.12 eV (33%) on average, as a standard deviation, so a median of five is itself rough. In cells of 22 films, nearly all of light elements, eight k-points, relaxing at the final settings, or single points in a second code (our DFT code) each moved the value by at most 0.006 eV (under 2%) on average, as did eight copies of the cell with one molecule, in the learned potential. A harder search from another seed found a site more than 0.05 eV lower in 1 of 30 cells, by 0.38 eV (57% of that one).", "film_alone": {"atoms_in_a_cell": {"Si": 30, "B": 8, "O": 72}, "density_g_per_cm3": 2.19, "median_gap_at_Γ_eV": {"r²SCAN+rVV10": 6.21, "rev-vdW-DF2": 5.44, "PBE0-D3(BJ)": 8.28, "r²SCAN": 6.35}}, "definitions": "A cell's energy of solution is that of moving one molecule or atom from the vacuum to the lowest site found in that cell, and is negative where it binds. The gas has to stay whole, with no new covalent bond, though it may bind to a metal's ion, and H₂O, NH₃, HF and H₂ to any cation. The potential relaxed it from dozens of starts in each cell, and r²SCAN+rVV10 from the lowest few of those. A real film also has rare sites that cells so small lack, which could hold the first of a gas more tightly. The gas's vibrations are harmonic, with the film held. One whose force constant is negative or under 0.05 eV/Å² is listed as soft, and is raised to that wherever it's used. The film's strain energy is that of its atoms as they stand, with the gas taken away, minus the relaxed film's. Two of the film's atoms count as bonded up to 0.33 Å beyond their covalent radii's sum, but not a metal to a metal, Si or Ge, nor two cations that only share an edge. A bond is listed as broken or made only if their distance also changes by more than 0.5 Å.", "cells_with_a_value": 5, "median_energy_of_solution_eV": {"r²SCAN+rVV10": -0.27, "rev-vdW-DF2": -0.25, "PBE0-D3(BJ)": -0.24, "r²SCAN": -0.08}, "methods_with_dispersion_agree": {"on_the_sign": true, "spread_eV": 0.03, "as_a_percent_of_r²SCAN+rVV10's": 11}, "r²SCAN+rVV10's_median_with_the_gas's_zero-point_energy_eV": -0.27, "by_cell": {"cell 1": {"energy_above_the_free_gas_eV": {"r²SCAN+rVV10": -0.29, "rev-vdW-DF2": -0.29, "PBE0-D3(BJ)": -0.27, "r²SCAN": -0.11}, "r²SCAN+rVV10": {"zero-point_energy_above_the_free_gas's_eV": 0.01, "gas's_wavenumbers_per_cm": ["soft", 20, 40], "nearest_contacts_Å": "Ar···O 3.58, Ar···O 3.58, Ar···O 3.60, Ar···O 3.60, Ar···O 3.77, Ar···O 3.77", "gas's_Bader_charge": 0.0, "from_its_centre_to_the_untouched_film's_nearest_atom_Å": 3.57, "film's_largest_move_Å": "O 0.01", "film's_strain_energy_eV": 0.0, "film's_bonds_changed": "none", "film's_atoms_within_4_Å_of_that_centre": "O -1.49 2.82 1.61; O 2.94 -1.79 0.98; O -0.86 -3.47 -0.37; O -3.07 1.87 -0.22; O -3.49 -0.48 -1.32; O -0.26 -2.04 -3.16; O 0.46 3.78 0.13; O 2.76 0.32 2.61; O 3.78 0.60 0.17; O 2.20 -1.16 -2.92; O -2.04 -2.68 1.88; Si 3.64 -0.39 1.45; O -1.71 0.13 -3.56; O 1.45 -3.33 -1.64"}}, "cell 2": {"energy_above_the_free_gas_eV": {"r²SCAN+rVV10": -0.25, "rev-vdW-DF2": -0.21, "PBE0-D3(BJ)": -0.2, "r²SCAN": -0.05}, "r²SCAN+rVV10": {"zero-point_energy_above_the_free_gas's_eV": 0.01, "gas's_wavenumbers_per_cm": [50, 60, 80], "nearest_contacts_Å": "Ar···O 3.20, Ar···O 3.26, Ar···O 3.30, Ar···O 3.31, Ar···O 3.36, Ar···O 3.41", "gas's_Bader_charge": 0.0, "from_its_centre_to_the_untouched_film's_nearest_atom_Å": 3.02, "film's_largest_move_Å": "O 0.18", "film's_strain_energy_eV": 0.01, "film's_bonds_changed": "none", "film's_atoms_within_4_Å_of_that_centre": "O 2.20 -2.01 1.18; O -1.43 0.52 -2.88; O -0.50 3.25 -0.25; O -2.50 -2.16 -0.20; O 2.59 1.00 -1.89; O -0.50 2.53 2.23; O -1.86 0.33 2.85; B 2.11 -1.36 2.37; O 1.39 -3.00 -1.04; O 2.60 -0.09 2.52; B -1.99 -2.74 -1.32; O -1.90 -2.03 -2.47; Si 1.66 -3.37 0.50; Si 0.10 3.61 1.20; O 3.86 0.10 0.22"}}, "cell 3": {"energy_above_the_free_gas_eV": {"r²SCAN+rVV10": -0.26, "rev-vdW-DF2": -0.27, "PBE0-D3(BJ)": -0.25, "r²SCAN": -0.09}, "r²SCAN+rVV10": {"zero-point_energy_above_the_free_gas's_eV": 0.0, "gas's_wavenumbers_per_cm": ["soft", "soft", 30], "nearest_contacts_Å": "Ar···O 3.41, Ar···B 3.69, Ar···O 3.72, Ar···O 3.73, Ar···O 3.84, Ar···B 3.85", "gas's_Bader_charge": 0.0, "from_its_centre_to_the_untouched_film's_nearest_atom_Å": 3.39, "film's_largest_move_Å": "O 0.02", "film's_strain_energy_eV": 0.0, "film's_bonds_changed": "none", "film's_atoms_within_4_Å_of_that_centre": "O 0.85 0.42 3.27; B 0.18 -0.71 3.61; O -3.25 -1.68 0.63; O 0.67 -2.17 -2.97; O -2.40 -2.44 -1.75; B -0.10 3.72 0.99; O 1.66 -3.38 -0.87; O 3.04 -1.42 -2.14; O -1.37 3.48 1.39; O -1.16 -0.75 3.75"}}, "cell 4": {"energy_above_the_free_gas_eV": {"r²SCAN+rVV10": -0.27, "rev-vdW-DF2": -0.25, "PBE0-D3(BJ)": -0.24, "r²SCAN": -0.08}, "r²SCAN+rVV10": {"zero-point_energy_above_the_free_gas's_eV": 0.01, "gas's_wavenumbers_per_cm": [30, 40, 60], "nearest_contacts_Å": "Ar···B 3.33, Ar···O 3.34, Ar···O 3.36, Ar···O 3.38, Ar···O 3.45, Ar···O 3.53", "gas's_Bader_charge": 0.0, "from_its_centre_to_the_untouched_film's_nearest_atom_Å": 3.3, "film's_largest_move_Å": "O 0.06", "film's_strain_energy_eV": 0.0, "film's_bonds_changed": "none", "film's_atoms_within_4_Å_of_that_centre": "B -0.02 2.21 2.49; O -2.82 -1.74 0.45; O 2.12 1.38 -2.21; O -0.76 2.90 1.57; O 1.35 2.10 2.39; O -0.03 -3.48 0.62; O 1.91 -2.24 2.04; O 2.11 2.94 0.03; O 0.37 -0.84 3.59; O -3.41 1.37 -0.58; O 3.72 0.33 -0.43; B 1.32 2.33 -2.73; O -0.66 1.58 3.51"}}, "cell 5": {"energy_above_the_free_gas_eV": {"r²SCAN+rVV10": -0.28, "rev-vdW-DF2": -0.24, "PBE0-D3(BJ)": -0.23, "r²SCAN": -0.07}, "r²SCAN+rVV10": {"zero-point_energy_above_the_free_gas's_eV": 0.01, "gas's_wavenumbers_per_cm": [40, 70, 80], "nearest_contacts_Å": "Ar···O 3.27, Ar···O 3.28, Ar···O 3.31, Ar···O 3.39, Ar···O 3.39, Ar···O 3.40", "gas's_Bader_charge": 0.0, "from_its_centre_to_the_untouched_film's_nearest_atom_Å": 3.22, "film's_largest_move_Å": "O 0.07", "film's_strain_energy_eV": 0.0, "film's_bonds_changed": "none", "film's_atoms_within_4_Å_of_that_centre": "O 3.14 -0.55 0.72; O -2.38 0.23 -2.24; O -1.43 1.06 2.80; O 0.64 3.33 0.00; O 2.00 -2.73 -0.12; O 0.12 -1.00 -3.24; O -1.77 2.77 0.86; O -1.81 -2.26 -1.94; O 2.91 2.02 0.30; B -1.35 -0.21 3.29; O -0.15 -0.80 3.52; Si -2.99 -1.18 -1.72; O -3.46 -1.13 -0.18; Si -2.56 1.86 1.94; Si 3.29 -1.82 -0.29; O -3.53 0.75 1.28; B 1.20 -3.81 0.13"}}}, "run_times": ["r²SCAN+rVV10 relaxation and vibrations of the free gas, in VASP (1 atoms): 98 s on 16 vCPUs (Intel Xeon).", "single points in r²SCAN+rVV10, then rev-vdW-DF2, then r²SCAN, then PBE0-D3(BJ), in VASP, 16 runs (1 to 111 atoms): 177 to 2,251 s each on 16 vCPUs (AMD EPYC, Intel Xeon).", "r²SCAN+rVV10 relaxation of the film alone, in VASP, 10 runs (110 atoms): 258 to 868 s each on 16 vCPUs (AMD EPYC, Intel Xeon).", "the search for sites and paths with the learned potential PET-MAD-S 1.6, 5 runs (111 atoms): 860 to 2,408 s each on 16 vCPUs (AMD EPYC, Intel Xeon).", "r²SCAN+rVV10 relaxation of the gas at a site, in VASP, 15 runs (111 atoms): 155 to 469 s each on 16 vCPUs (AMD EPYC, Intel Xeon).", "r²SCAN+rVV10 search for the saddle at a top, in VASP, 14 runs (111 atoms): 320 to 875 s each on 16 vCPUs (AMD EPYC, Intel Xeon).", "r²SCAN+rVV10 relaxations from both sides of the highest top, in VASP, 5 runs (111 atoms): 976 to 2,009 s each on 16 vCPUs (AMD EPYC, Intel Xeon).", "single points in r²SCAN+rVV10, in VASP, 10 runs (110 atoms): 228 to 451 s each on 16 vCPUs (AMD EPYC, Intel Xeon).", "r²SCAN+rVV10 vibrations of the gas in the held film, in VASP, 10 runs (111 atoms): 410 to 710 s each on 16 vCPUs (AMD EPYC, Intel Xeon)."]}